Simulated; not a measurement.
{"formula": "ZrF4", "space_group": "P2_1/c", "property": "Seebeck coefficient against doping and temperature", "of": {"carriers": "holes"}, "method": {"name": "Boltzmann equation at a constant relaxation time, on r²SCAN's bands with spin–orbit coupling", "program": "The DFT code and BoltzTraP2 26.3.1", "known_error": "In our only tests with gaps over 1 eV in r²SCAN, on three oxides and TiCoSb, whose gaps reach 2.2 eV, it fell short of all 14 measured coefficients, typically by a third."}, "notes": ["BoltzTraP2 interpolated the bands from 82 k-points that symmetry leaves distinct, and misses further points near the edges by about 2 meV.", "Each mass is that of one parabolic band with as many holes and the same conductivity or Seebeck coefficient.", "The values without an axis are for grains of all orientations side by side. In so low a symmetry the axes are the conductivity's principal ones, which are found anew at each doping and temperature.", "While one sign of carrier conducts, the coefficient depends on how the relaxation time changes with energy, and not on its length. The second set of values has scattering in proportion to the density of states, which in doped crystals missed measurements by more, nearly always falling short, and sometimes had the wrong sign.", "Doping only moves the Fermi level in the static crystal's bands, which is crude at 10²¹ per cm³. Phonon drag and polarons are left out, and whether the crystal can be so doped or so heated isn't calculated.", "The remaining notes are on the crystal's structure and ground state.", "The measured crystal that matches it was made under high pressure, and may be only metastable at normal pressure.", "The gap of a halide in r²SCAN is typically 25 to 35% too narrow, by our tests."], "caution": "Some of these results are doubtful; see the notes after them.", "values": {"net_doping_per_cm3": [1e+18, 1e+19, 1e+20, 1e+21], "seebeck_coefficient_microvolt_per_K": {"300 K": [839, 641, 442, 243], "600 K": [888, 689, 491, 292], "900 K": [917, 719, 521, 322]}, "seebeck_coefficient_with_scattering_by_density_of_states_microvolt_per_K": {"300 K": [824, 626, 428, 231], "600 K": [886, 688, 490, 292], "900 K": [921, 722, 524, 326]}, "seebeck_coefficient_by_axis_microvolt_per_K": {"best conducting": {"300 K": [832, 633, 435, 235], "600 K": [876, 678, 479, 280], "900 K": [908, 709, 511, 312]}, "second": {"300 K": [871, 673, 474, 277], "600 K": [919, 721, 522, 323], "900 K": [934, 736, 537, 338]}, "third": {"300 K": [828, 630, 431, 231], "600 K": [877, 679, 480, 281], "900 K": [918, 720, 521, 323]}}, "conductivity_over_relaxation_time_1e18_per_ohm_m_s": {"300 K": [0.0022, 0.021, 0.21, 2.0], "600 K": [0.0014, 0.014, 0.14, 1.3], "900 K": [0.001, 0.01, 0.1, 0.99]}, "conductivity_over_relaxation_time_by_axis_1e18_per_ohm_m_s": {"best conducting": {"300 K": [0.0039, 0.038, 0.38, 3.6], "600 K": [0.0022, 0.022, 0.22, 2.2], "900 K": [0.0016, 0.016, 0.16, 1.5]}, "second": {"300 K": [0.0013, 0.013, 0.13, 1.3], "600 K": [0.0011, 0.011, 0.11, 1.1], "900 K": [0.00092, 0.0092, 0.091, 0.9]}, "third": {"300 K": [0.0013, 0.013, 0.13, 1.2], "600 K": [0.00074, 0.0074, 0.074, 0.71], "900 K": [0.00054, 0.0054, 0.054, 0.52]}}, "fermi_level_below_the_valence_band_top_eV": {"300 K": [-0.21, -0.15, -0.09, -0.03], "600 K": [-0.46, -0.34, -0.22, -0.1], "900 K": [-0.72, -0.55, -0.37, -0.18]}, "conductivity_mass_in_electron_masses": {"300 K": [13, 13, 13, 14], "600 K": [21, 21, 21, 21], "900 K": [28, 28, 28, 28]}, "seebeck_mass_in_electron_masses": {"300 K": [15, 15, 14, 14], "600 K": [11, 11, 11, 10], "900 K": [8.9, 8.9, 8.9, 8.7]}, "highest_power_factor_over_relaxation_time_1e10_W_per_m_K2_s": {"300 K": 12, "600 K": 11, "900 K": 10}, "doping_at_that_power_factor_per_cm3": {"300 K": 1e+21, "600 K": 1e+21, "900 K": 1e+21}, "seebeck_coefficient_at_that_power_factor_microvolt_per_K": {"300 K": 243, "600 K": 292, "900 K": 322}, "gap_of_these_bands_eV": 6.3}, "structure": {"cell": {"a": 5.589, "b": 5.602, "c": 7.98, "beta": 105.91}, "sites": [["Zr", "4e", 0.2117, 0.1666, 0.1698], ["F", "4e", 0.0053, 0.0399, 0.7086], ["F", "4e", 0.1414, 0.6578, 0.5213], ["F", "4e", 0.3131, 0.2405, 0.4522], ["F", "4e", 0.4827, 0.0423, 0.7348]], "relaxed_in": "r²SCAN", "starting_structure": "a measured one from the Crystallography Open Database"}, "ground_state": {"method": "r²SCAN", "program": "dft", "energy_above_hull_meV_per_atom": 0, "magnetic_order": "none"}, "notes_on_the_results": {"notes": ["The holes are so heavy that they may hop rather than move in bands, which the calculation assumes.", "The bands have a gap of 6.30 eV, against a gap of 6.31 eV without spin–orbit coupling.", "Within 0.3 eV of their top, the valence bands have maxima at the zone-boundary point k = (0, 0.5, 0.5) (one valley, shared by 2 bands), at Γ (one valley, 0.06 eV lower), at Γ (one valley, 0.08 eV lower), at a point near k = (0.08, 0.5, 0.25) (2 valleys, 0.10 eV lower) and further off at other points. Here k is in the reciprocal axes of the conventional cell. Valleys with a barrier of under 15 meV between them count as one.", "The highest power factor is sought among the dopings of 10¹⁷ to 10²¹ per cm³ that give the coefficient the carriers' own sign, and leave the Fermi level within 0.5 eV of the gap. At 300, 600 and 900 K it is still rising at one of those limits."]}, "run_times": {"this_property": ["r²SCAN+SOC single point with band energies, 2 runs (20 atoms, 40 k-points): 23 s (bands at 56 k-points) and 29 s (bands at 66 k-points) on 16 vCPUs (AMD EPYC).", "BoltzTraP2, band interpolation and Boltzmann transport (20 atoms, 25 bands, 82 irreducible k-points): 6 s on 4 vCPUs (Intel Xeon).", "BoltzTraP2, band interpolation and search for valleys (20 atoms, 25 bands, 82 irreducible k-points): 2 s on 4 vCPUs (Intel Xeon).", "Together these used 14 vCPU-minutes."]}}